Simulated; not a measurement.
{"kind": "a ferroelectric domain wall's energy and its barrier to moving", "material": "HfO₂", "phase": "the polar orthorhombic phase (Pca2₁), with its long axis a, its polar and spacer layers of oxygen stacked along b, and its polar axis c. Its non-polar parent is taken as the cubic fluorite", "condition": "on its own relaxed lattice", "wall": "180° wall on (110), with the tetragonal pattern kept and the polar layers in register", "domains": "B is A under the operation (−a,b,−c) about a cation's site of the cubic fluorite. The tetragonal pattern is the oxygen columns' alternating shift along a.", "route": "As the wall moves, each oxygen stays within its own tetrahedron of cations.", "method": "Plane-wave PAW DFT at 0 K, with no applied field and no zero-point energy, in our DFT code, whose builds are named with the runs below. The main method is r²SCAN+rVV10, on whose forces the structures were relaxed. The periodic cell has 180 sites and two walls, and is 54 Å long. Its first two vectors are the single domain's, and its third was free. The two domains were joined at a plane and relaxed, from 1 start. The learned potential PET-MAD then relaxed 15 shaken or shifted copies of one wall, and found no other low form that passed our tests. The step is a climbing elastic band of 7 images, on which one wall moves by 3.62 Å to its next like place, everywhere at once. PET-MAD relaxed 4 starting paths, and DFT 1 of them, with steps that the potential proposed. For those starts and steps, a rough term for long-range electric fields was added to the potential. All that was done again in r²SCAN and PBEsol, each from its own relaxed crystal. The values in LDA and HSE06 are single points on the main method's structures, stretched to each one's own lattice, which tend to agree better than separate relaxations would. Our DFT code's energies are on a 4×3×1 k-mesh through Γ, where the relaxations had it shifted, at a cutoff of 540 eV (510 in HSE06). Its search for lower electronic states was on for each of those points, which were closed shells, without spin. A real wall moves far more easily, by small nuclei and with the help of heat.", "numerical_checks": "In a few early wurtzites and PbTiO₃, VASP's wall energies and barriers on the same structures lay within 3% of these. In 19 walls a search three times as wide changed no energy by over 0.1%, and lowered no barrier by over 3.4 mJ/m² (7%). In short cells of 17 wurtzites and PbTiO₃ the RPA's wall energies lay 3 to 14% over r²SCAN's, and its barriers within 9%. In AgI, CuI and CuBr its energies were 25 to 290% higher, and its barriers up to 41%. In nine fluorites its energies lay within 3%, but for the Pbca wall's, which were about 10 mJ/m² (35 to 71%) lower, and its barriers were up to 54% higher. In longer cells GaN's values moved by under 1%, and the energy and barrier of PbTiO₃'s 90° wall by 1.5 and 11%.", "series": ["Domain walls in HfO₂, on its own relaxed lattice, changing the wall", "The 180° wall on (110), with the tetragonal pattern kept and the polar layers in register, moving so that each oxygen stays within its own tetrahedron of cations, in crystals of the fluorite family on their own lattices, changing the crystal"], "lab_check": "No measured wall energy, barrier or binding energy was found for HfO₂ or ZrO₂, so these values are unchecked. Of the first twelve 180° walls calculated in Hf₀.₅Zr₀.₅O₂, the main method's lowest is the one that is locally Pbca, which is the one that has been imaged (PMC8814215). That is a weak test, since earlier calculations agree. A preprint's line scans find more La at two of HfO₂'s walls than in the domains (arXiv:2603.15041), and our mark, set beforehand, was that La paired with a vacancy binds by over 0.05 eV at more than half of the walls. It does so at four of the six that were calculated, one of them by only 0.07 eV, and the other two give no binding, since the vacancy hops. That too is weak, as it tests only a sign, and our rule for telling a hop was settled after those runs.", "wall_energy_mJ_per_m2": {"r²SCAN+rVV10": 395.7, "r²SCAN": 372.4, "PBEsol": 363.9, "LDA": 388.9, "HSE06": 351.3}, "barrier_to_one_step_mJ_per_m2": {"r²SCAN+rVV10": 79.6, "r²SCAN": 71.3, "PBEsol": 78.3, "LDA": 91.1, "HSE06": 71.2}, "agreement": "The methods agree on the sign of the wall's energy, and span 11% of the largest value. The methods agree on the sign of the barrier, and span 22% of the largest value.", "frame": "The wall lies in the xy plane, with the domain A above it and B below, and a step moves it upwards, so that B grows. From the non-polar parent, A's cations are shifted against its anions towards +x, and B's towards −x, and at a 90° wall both towards +z as well. A row is a line of atoms along x.", "in_r²SCAN+rVV10": {"single_domain": {"lattice_Å": {"a": 5.231, "b": 5.018, "c": 5.043}, "change_of_polarisation_as_the_wall_passes_by_Berry_phases_µC_per_cm2": 108.0}, "expansion_across_the_wall_pm": 1, "offset_of_A's_cation_lattice_from_B's_along_x_and_y_pm": [12, -8], "rows_across_the_wall": {"columns": "element, height above the wall (Å), shift along x (Å) from the middle of its four cations in the cubic parent", "rows": ["O -7.2 0.561", "O -7.2 0.009", "O -5.4 0.005", "O -5.4 0.547", "O -3.6 0.469", "O -3.6 -0.007", "O -1.8 0.010", "O -1.8 0.471", "O 0.0 0.001", "O 0.0 0.001", "O 1.8 -0.010", "O 1.8 -0.470", "O 3.6 -0.470", "O 3.6 0.006", "O 5.4 -0.005", "O 5.4 -0.547", "O 7.2 -0.561", "O 7.2 -0.009"]}, "bonds_and_charges": {"about": "An ion's neighbours are the counter-ions within 1.27 times the mean of its three shortest bonds.", "in_a_domain": {"Hf": {"ions_by_number_of_neighbours": {"7": 4}, "shortest_mean_longest_bond_Å": [2.028, 2.143, 2.227], "least_and_most_Bader_charge": [2.73, 2.73]}, "O": {"least_and_most_Bader_charge": [-1.37, -1.36]}}, "within_2.9_Å_of_the_wall": {"Hf": {"ions_by_number_of_neighbours": {"7": 4, "8": 2}, "shortest_mean_longest_bond_Å": [2.009, 2.169, 2.422], "least_and_most_Bader_charge": [2.72, 2.75]}, "O": {"least_and_most_Bader_charge": [-1.4, -1.34]}}, "the_same_at_the_top_of_the_step": {"Hf": {"ions_by_number_of_neighbours": {"7": 4, "8": 2}, "shortest_mean_longest_bond_Å": [2.025, 2.187, 2.541], "least_and_most_Bader_charge": [2.73, 2.74]}, "O": {"least_and_most_Bader_charge": [-1.39, -1.36]}}}, "step": {"wall's_area_in_the_cell_Å2": 36.6, "images'_energies_meV": [0, 19, 85, 154, 182, 156, 91, 26, 0], "share_of_the_step's_dipole_by_formal_charges": [0.0, 0.08, 0.22, 0.35, 0.5, 0.64, 0.77, 0.9, 1.0], "furthest_move": "O, by 1.02 Å", "field_that_would_tilt_every_image_below_the_start_to_first_order_MV_per_cm": 4.9}}, "in_r²SCAN": {"lattice_Å": {"a": 5.246, "b": 5.03, "c": 5.059}, "change_of_polarisation_as_the_wall_passes_by_Berry_phases_µC_per_cm2": 104.2}, "in_PBEsol": {"lattice_Å": {"a": 5.228, "b": 5.018, "c": 5.042}, "change_of_polarisation_as_the_wall_passes_by_Berry_phases_µC_per_cm2": 108.7}, "band_edges": {"about": "On the k-mesh, with the potentials lined up in the middles of the domains.", "r²SCAN+rVV10": {"gap_of_a_single_domain_eV": 4.993, "gap_of_the_cell_with_walls_eV": 4.944, "shifts_of_its_valence_and_conduction_edges_eV": [0.07, 0.02]}, "HSE06": {"gap_of_a_single_domain_eV": 6.127, "gap_of_the_cell_with_walls_eV": 6.076, "shifts_of_its_valence_and_conduction_edges_eV": [0.07, 0.02]}}, "structure_in_r²SCAN+rVV10": {"about": "The atoms within 5.5 Å of the plane where the domains were joined, in Å.", "cell": [[5.043, 0.0, 0.0], [0.0, 7.249, 0.0], [-0.001, -1.518, 54.34]], "atoms": ["Hf 2.457 1.696 -5.261", "Hf 2.445 5.423 -5.390", "O 1.730 3.631 -4.761", "Hf -0.053 3.333 -3.631", "Hf -0.064 7.079 -3.804", "O 1.694 5.958 -3.488", "O 4.202 5.112 -4.216", "O 1.188 1.487 -3.582", "O 3.706 1.666 -3.379", "Hf 2.543 5.467 -1.717", "Hf 2.431 1.936 -1.751", "O 1.206 3.562 -1.966", "O 3.753 3.731 -1.776", "O 1.694 7.376 -1.279", "O 4.259 6.665 -1.988", "Hf 0.069 -0.050 -0.023", "Hf -0.086 3.661 0.022", "O 1.210 2.069 0.247", "O 3.818 1.543 -0.248", "O 1.251 5.261 -0.139", "O 3.777 5.598 0.139", "Hf 2.596 1.676 1.751", "Hf 2.484 5.393 1.716", "O 1.274 -0.120 1.776", "O 3.820 0.051 1.965", "O 0.768 4.195 1.988", "O 3.333 3.484 1.279", "Hf 0.046 3.782 3.803", "Hf 0.035 0.279 3.631", "O 0.823 5.748 4.217", "O 3.332 4.903 3.487", "O 1.320 1.945 3.379", "O 3.838 2.125 3.582", "Hf 2.580 5.438 5.390", "Hf 2.569 1.916 5.261", "O 1.308 3.605 5.499", "O 3.295 -0.019 4.761"]}, "run_times": ["r²SCAN+rVV10 relaxation of the unit cell in our DFT code, with starts or steps proposed by the learned potential PET-MAD, and its Berry phases (12 atoms): 73 s on 8 vCPUs (AMD EPYC).", "r²SCAN+rVV10 relaxations and elastic bands of a clean wall in our DFT code, with starts or steps proposed by the learned potential PET-MAD and a rough term for long-range fields (180 atoms): 5,282 s on 16 vCPUs (AMD EPYC).", "r²SCAN+rVV10 single points in our DFT code, with a search for lower electronic states (180 atoms): 1,792 s on 16 vCPUs (AMD EPYC).", "LDA relaxation of the unit cell in our DFT code, with starts or steps proposed by the learned potential PET-MAD, and its Berry phases (12 atoms): 55 s on 8 vCPUs (AMD EPYC).", "LDA single points in our DFT code, with a search for lower electronic states (180 atoms): 600 s on 16 vCPUs (AMD EPYC).", "HSE06 relaxation of the unit cell in our DFT code, with starts or steps proposed by the learned potential PET-MAD (12 atoms): 63 s on 8 vCPUs (AMD EPYC).", "HSE06 single points in our DFT code, with a search for lower electronic states (180 atoms): 228 s on one H200.", "r²SCAN relaxation of the unit cell in our DFT code, with starts or steps proposed by the learned potential PET-MAD, and its Berry phases (12 atoms): 61 s on 8 vCPUs (AMD EPYC).", "r²SCAN relaxations and elastic bands of a clean wall in our DFT code, with starts or steps proposed by the learned potential PET-MAD and a rough term for long-range fields (180 atoms): 5,442 s on 16 vCPUs (AMD EPYC).", "r²SCAN single points in our DFT code, with a search for lower electronic states (180 atoms): 1,668 s on 16 vCPUs (AMD EPYC).", "PBEsol relaxation of the unit cell in our DFT code, with starts or steps proposed by the learned potential PET-MAD, and its Berry phases (12 atoms): 63 s on 8 vCPUs (AMD EPYC).", "PBEsol relaxations and elastic bands of a clean wall in our DFT code, with starts or steps proposed by the learned potential PET-MAD and a rough term for long-range fields (180 atoms): 3,229 s on 16 vCPUs (AMD EPYC).", "PBEsol single points in our DFT code, with a search for lower electronic states (180 atoms): 483 s on 16 vCPUs (AMD EPYC)."]}